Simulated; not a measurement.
{"material": "amorphous La₂Hf₂O₇", "defect": "Cl in place of O", "method": "These results are calculated by density functional theory, in the hybrid HSE06 unless a key names another functional. The film is modelled by 6 periodic cells, with no surface, which were chosen from 8 for a low energy and a wide gap. First the learned potential PET-MAD-S 1.6 quenched them from the melt at about 80 K/ps, with springs to keep hot anions from pairing. r²SCAN then aged each by keeping whichever of over 100 local disturbances lowered it, and r²SCAN+rVV10 relaxed it to zero stress. Plain r²SCAN then relaxed its atoms once more. Each site is a random O atom of a cell. The film only relaxes about the defect, and isn't melted or annealed with it, so an impurity that was there during growth may be bonded otherwise. Our plane-wave PAW DFT code relaxed each charge at fixed volume and spin, first in r²SCAN (500 eV) from distorted starts and from the neighbouring charges' structures, and then in HSE06 (450 eV) from the best of those, at Γ. Spin–orbit coupling and zero-point motion are left out. Charged cells have Kumagai and Oba's correction, and vertical levels that of Gake et al., both in our own code, with the film's dielectric constants from perturbation theory in r²SCAN, at Γ in one to three of its cells.", "known_error": "In our tests, mostly on vacancies, H and main-group guests in oxides and nitrides, a site's thermodynamic level in HSE06 moved by 0.05 eV in VASP at the same structures (root mean square), by 0.2 in a cell four times as large, and by 0.2 with 60% more starts, which moved a mean of six sites by 0.1. Most hardly moved, and a few by 1 eV or more. Those starts moved HSE06's vertical levels by 0.4 eV, and formation energies in both HSE06 and r²SCAN by 0.2, apart from two sites in Si₃N₄. Where we compared them, HSE06's gaps of such cells lay from about 1.5 eV under measured ones (SiO₂ and AlN) to about 1 over (Nb₂O₅), so whether a level near an edge is in a real film's gap isn't settled.", "check_against_measurements": "In HSE06, eleven vertical levels in amorphous oxides were 0.9 eV from measured absorption, photoemission and detrapping energies (root mean square), which misses our bar of 0.6, though an absorption also has the attraction that these leave out. The error in a change was 1.2 eV, against 2.1 for predicting none. HSE06's thermodynamic levels in two silicate glasses failed against redox potentials in melts: under 80% of pairs were in order, and changes were worse than predicting none. A melt compensates each charge and these cells don't, and the errors follow the defect's charge, by about 1 eV for each unit.", "definitions": "A level is the Fermi level at which two relaxed charges are equal in energy, whatever barrier lies between them. A vertical level keeps the atoms of its first charge, and has no attraction between electron and hole. Each method's edges are its own highest filled and lowest empty levels of the same cell with nothing added. They can be tail states, and they and the film's own traps can lie on the miscoordinated atoms that a fast quench leaves. U is the level at which a charge gains an electron less that at which it loses one. It is given only at sites where every carrier is on or beside the defect, so its mean needn't be the difference of the mean levels. A carrier counts as spread if under about half of it lies in a sphere of 15 atoms' volume. So small a cell can't hold a shallow, hydrogen-like state. A state with no unpaired electron is spin-restricted. Each method has its own state of each charge, which is the lowest that it found, except that one with a spread carrier has to be 0.7 eV lower to count, and one with a carrier trapped elsewhere 0.5 eV. Charges that weren't tried can be lower, as the film itself can trap further carriers. A bond is any contact within 0.45 Å of the covalent radii's sum that no third atom bridges at over 80°. Formation energies have the Fermi level at the method's own valence edge, and exchange atoms with Cl₂ molecules and O₂ molecules. They leave out what the glass itself gained, where undoing the defect shows a gain. An atom's spin or share is that in its Voronoi cell.", "charges_tried": ["+1", "0", "−1"], "site": "3 of 6", "place_angstrom": [3.68, 9.11, 6.22], "bonds_of_the_O_that_was_there_in_r2scan": "Hf at 1.90, La at 2.33, La at 2.44 Å", "the_host_cells_atoms_by_number_of_bonds_in_r2scan": {"Hf": {"5": 3, "6": 16, "7": 1}, "La": {"5": 1, "6": 3, "7": 7, "8": 8, "9": 1}, "O": {"3": 20, "4": 47, "5": 3}}, "structure_before_relaxing_made_from_the_r2scan_host": {"lattice_angstrom": [[11.878, 0.213, 0.035], [0.215, 11.761, 0.107], [0.031, 0.102, 11.601]], "positions_angstrom": {"Hf1": [8.32, 0.22, 1.72], "Hf2": [8.9, 5.42, 9.93], "Hf3": [9.6, 3.2, 1.26], "Hf4": [8.86, 8.99, 3.37], "Hf5": [3.09, 10.81, 6.84], "Hf6": [11.25, 7.83, 5.2], "Hf7": [8.63, 0.11, 5.78], "Hf8": [8.34, 3.37, 7.38], "Hf9": [8.2, 1.29, 10.08], "Hf10": [3.01, 11.13, 1.53], "Hf11": [10.87, 5.51, 7.36], "Hf12": [6.69, 7.65, 9.82], "Hf13": [4.72, 1.98, 1.8], "Hf14": [6.96, 2.97, 3.93], "Hf15": [0.87, 2.73, 1.65], "Hf16": [2.46, 3.64, 7.59], "Hf17": [12.36, 8.85, 8.2], "Hf18": [5.81, 8.55, 2.03], "Hf19": [3.46, 4.99, 1.31], "Hf20": [4.3, 4.86, 4.51], "La21": [11.92, 11.23, 11.11], "La22": [5.7, 1.19, 7.35], "La23": [5.98, 11.13, 4.28], "La24": [7.05, 5.65, 1.49], "La25": [11.6, 6.52, 1.8], "La26": [3.09, 8.28, 11.35], "La27": [5.18, 4.05, 9.68], "La28": [0.02, 12.08, 7.2], "La29": [9.1, 9.24, 11.42], "La30": [11.3, 2.83, 9.51], "La31": [7.27, 6.34, 5.54], "La32": [2.79, 1.07, 9.82], "La33": [2.66, 8.25, 4.17], "La34": [1.42, 5.57, 10.1], "La35": [-1.32, 3.19, 4.52], "La36": [8.71, 8.99, 7.62], "La37": [4.11, 7.35, 7.68], "La38": [5.72, 10.82, 10.55], "La39": [2.62, 1.7, 4.64], "La40": [11.44, -0.19, 3.33], "O41": [7.03, 1.4, 5.2], "O42": [1.76, 3.27, 9.64], "O43": [10.84, 7.6, 7.4], "O44": [2.39, 10.52, -0.37], "O45": [8.33, 1.93, 0.34], "O46": [7.36, 10.03, 2.22], "O47": [9.73, 1.57, 2.54], "O48": [10.02, 0.65, 9.77], "O49": [0.94, 5.0, 7.61], "O50": [10.21, 10.87, 1.39], "O51": [0.65, 0.71, 9.46], "O52": [1.02, 7.27, 0.22], "O53": [3.57, 5.73, 11.05], "O54": [6.6, 7.38, 7.77], "O55": [8.24, 3.83, 5.38], "O56": [6.61, 1.35, 2.47], "O57": [8.28, 1.33, 7.6], "O58": [9.63, 7.95, 1.83], "O59": [4.84, 8.41, 9.79], "O60": [9.13, 5.0, 0.32], "O61": [1.93, 9.9, 2.62], "O62": [4.82, 9.22, 3.61], "O63": [3.64, 5.18, 8.39], "O64": [3.09, 3.83, 5.69], "O65": [1.45, 10.37, 8.0], "O66": [6.83, 5.65, 10.36], "O67": [10.8, 9.4, 4.0], "O68": [7.43, 9.58, 9.54], "O69": [8.7, 3.3, 9.53], "O70": [5.19, 3.88, 1.0], "O71": [4.59, 9.8, 0.91], "O72": [10.36, 1.11, 5.24], "O73": [10.9, 5.29, 9.55], "O74": [10.77, 5.75, 5.37], "O75": [11.31, 2.68, 0.22], "O76": [8.23, 3.85, 2.61], "O77": [10.13, 10.65, 6.89], "O78": [1.21, 0.68, 1.27], "O79": [7.32, 10.61, 6.35], "O80": [3.87, 0.41, 2.86], "O81": [4.89, 2.86, 3.86], "O82": [4.78, 6.4, 5.62], "O83": [0.61, 7.05, 3.71], "O84": [8.97, 8.03, 5.23], "O85": [11.13, 9.45, 9.7], "O86": [3.12, 5.68, 3.22], "O87": [3.99, 2.48, 8.36], "O88": [1.44, 4.62, 0.89], "O89": [6.41, 3.6, 7.66], "O90": [7.94, 11.42, 11.49], "O91": [1.64, 11.42, 5.45], "O92": [8.78, 5.41, 7.77], "O93": [8.81, 7.41, 9.81], "O94": [6.26, 4.95, 3.9], "O95": [1.96, 7.69, 9.03], "O96": [2.93, 2.95, 2.04], "O97": [4.73, 6.87, 1.54], "O98": [4.23, 11.32, 8.5], "O99": [11.12, 4.16, 2.37], "O100": [0.59, 2.06, 3.55], "O101": [10.52, 3.43, 7.15], "O102": [0.98, 8.34, 6.09], "O103": [6.22, 1.19, 9.64], "O104": [4.39, 12.73, 11.95], "O105": [6.98, 8.09, 11.87], "O106": [1.58, 1.91, 6.97], "O107": [7.24, 7.52, 3.21], "O108": [8.74, 11.14, 3.92], "O109": [4.19, 0.26, 5.72], "Cl110": [3.68, 9.11, 6.22]}}, "gap_in_hse06_ev": 5.34, "gap_in_r2scan_ev": 4.25, "levels": [{"charges": "+1/0", "above_valence_edge_in_hse06_ev": 4.75, "below_conduction_edge_in_hse06_ev": 0.6, "above_valence_edge_in_r2scan_ev": 3.94, "notes_on_hse06": ["Here the spin changes on the atoms beside the Cl, and hardly on the Cl itself."]}, {"charges": "0/−1", "above_valence_edge_in_hse06_ev": 4.17, "below_conduction_edge_in_hse06_ev": 1.18, "above_valence_edge_in_r2scan_ev": 3.45, "notes_on_hse06": ["Here a carrier lies mainly on the film's atoms beyond the defect's first neighbours at charge −1, in a trap that the film has anyway or that the defect made."]}, {"charges": "+1/−1", "above_valence_edge_in_hse06_ev": 4.46, "below_conduction_edge_in_hse06_ev": 0.89, "above_valence_edge_in_r2scan_ev": 3.69, "notes_on_hse06": ["Here a carrier lies mainly on the film's atoms beyond the defect's first neighbours at charge −1, in a trap that the film has anyway or that the defect made."]}], "vertical_levels": [{"from_charge": "0", "to_charge": "+1", "above_valence_edge_in_hse06_ev": 2.48, "below_conduction_edge_in_hse06_ev": 2.86}, {"from_charge": "0", "to_charge": "−1", "above_valence_edge_in_hse06_ev": 5.03, "below_conduction_edge_in_hse06_ev": 0.31}], "states_in_hse06": [{"charge": "+1", "unpaired_electrons": 0, "lowest_of_the_charges_tried_at_fermi_levels": "below 4.46 eV", "formation_energy_in_hse06_ev": -0.61, "formation_energy_in_r2scan_ev": 0.1, "correction_included_in_hse06_ev": 0.13, "bonds_of_the_added_Cl": "Hf at 2.54, La at 2.73, La at 2.96, La at 3.05 Å", "unpaired_electrons_tried_in_either_method": [0], "starts": {"HSE06": 1, "r²SCAN": 8}, "largest_force_ev_per_angstrom": 0.03, "relaxed_positions_of_atoms_that_moved_over_0.15_angstrom": {"Hf5": [2.83, 11.43, 6.91], "La28": [-0.43, 12.05, 7.57], "La30": [11.28, 2.89, 9.67], "La33": [2.58, 8.2, 4.02], "La37": [4.06, 7.2, 7.77], "La39": [2.67, 1.77, 4.44], "La40": [11.51, -0.2, 3.52], "O47": [9.6, 1.66, 2.69], "O61": [1.91, 9.81, 2.5], "O62": [4.71, 9.28, 3.45], "O65": [1.29, 10.44, 7.78], "O76": [8.1, 3.92, 2.56], "O91": [1.73, 11.47, 5.16], "O98": [4.15, 11.49, 8.54], "O102": [1.08, 8.23, 6.03], "O106": [1.83, 1.55, 7.12], "O109": [4.19, 0.5, 5.72], "Cl110": [4.2, 9.42, 6.19]}}, {"charge": "0", "unpaired_electrons": 1, "carriers": "on or beside the defect", "formation_energy_in_hse06_ev": 4.14, "formation_energy_in_r2scan_ev": 4.04, "bonds_of_the_added_Cl": "Hf at 2.70, La at 2.87, La at 3.15, La at 3.35 Å", "shortest_new_or_shortened_unbridged_contacts_between_the_films_cations": ["Hf5–La37 at 3.53 Å", "Hf5–La33 at 3.91 Å"], "atoms_with_most_spin": [{"atom": "Hf5", "spin": 0.47, "from_the_added_atom_angstrom": 2.7, "bonds": "O at 2.01, O at 2.03, O at 2.05, O at 2.05, Cl at 2.70, La at 3.53, La at 3.91 Å"}, {"atom": "La37", "spin": 0.12, "from_the_added_atom_angstrom": 2.9, "bonds": "O at 2.24, O at 2.36, O at 2.40, O at 2.44, O at 2.56, Cl at 2.87, Hf at 3.53 Å"}], "other_minima": [{"uncorrected_energy_over_this_in_hse06_ev": -0.35, "unpaired_electrons": 1, "carriers": "some trapped elsewhere in the film"}], "unpaired_electrons_tried_in_either_method": [1], "starts": {"HSE06": 2, "r²SCAN": 14}, "largest_force_ev_per_angstrom": 0.031, "relaxed_positions_of_atoms_that_moved_over_0.15_angstrom": {"Hf4": [8.82, 9.08, 3.69], "Hf5": [3.28, 10.74, 6.9], "Hf7": [8.76, 0.12, 5.63], "Hf16": [2.31, 3.65, 7.57], "La21": [11.97, 11.17, 10.95], "La27": [5.28, 4.4, 9.29], "La28": [0.18, 12.0, 7.16], "La29": [9.03, 9.21, 11.6], "La31": [7.05, 6.62, 5.66], "La32": [2.8, 1.21, 9.97], "La33": [2.67, 8.12, 4.07], "La35": [-0.98, 3.09, 4.68], "La36": [8.96, 9.05, 7.71], "La37": [3.88, 7.36, 7.72], "La40": [11.36, -0.25, 3.18], "O41": [7.0, 1.18, 5.15], "O50": [10.31, 10.96, 1.19], "O51": [0.73, 0.7, 9.3], "O54": [6.09, 6.66, 8.17], "O55": [8.55, 3.39, 5.28], "O58": [9.59, 8.09, 2.02], "O63": [3.46, 5.24, 8.32], "O64": [3.25, 3.75, 5.77], "O65": [1.6, 10.22, 7.97], "O66": [6.86, 5.65, 10.61], "O67": [10.8, 9.41, 4.24], "O72": [10.53, 0.97, 5.18], "O74": [11.0, 5.64, 5.42], "O76": [8.02, 3.85, 2.51], "O77": [10.13, 10.8, 7.05], "O78": [1.35, 0.79, 0.92], "O79": [7.95, 10.14, 5.52], "O82": [4.5, 6.59, 5.53], "O84": [9.11, 7.73, 5.3], "O85": [11.11, 9.45, 9.53], "O89": [6.41, 3.6, 7.38], "O91": [1.88, 11.42, 5.63], "O94": [6.37, 4.89, 4.36], "O98": [4.17, 11.47, 8.58], "O100": [0.69, 1.88, 3.41], "O102": [1.16, 8.12, 6.1], "O106": [1.19, 2.26, 6.58], "O107": [7.11, 7.59, 3.39], "O108": [9.11, 11.27, 3.67], "Cl110": [5.64, 9.44, 6.79]}}, {"charge": "−1", "unpaired_electrons": 0, "carriers": "some trapped elsewhere in the film", "lowest_of_the_charges_tried_at_fermi_levels": "above 4.46 eV", "formation_energy_in_hse06_ev": 8.31, "formation_energy_in_r2scan_ev": 7.49, "correction_included_in_hse06_ev": -0.05, "bonds_of_the_added_Cl": "La at 2.84, La at 2.98, La at 3.04, La at 3.27 Å", "shortest_new_or_shortened_unbridged_contacts_between_the_films_cations": ["Hf5–La37 at 3.56 Å"], "trapped_pairs": [{"what": "a pair of electrons", "mainly_on": [{"atom": "Hf5", "share": 0.45, "from_the_added_atom_angstrom": 3.3, "bonds": "O at 2.03, O at 2.05, O at 2.05, O at 2.07, La at 3.56 Å"}, {"atom": "La37", "share": 0.1, "from_the_added_atom_angstrom": 2.8, "bonds": "O at 2.29, O at 2.36, O at 2.41, O at 2.46, O at 2.55, Cl at 2.84, Hf at 3.56 Å"}]}], "other_minima": [{"uncorrected_energy_over_this_in_hse06_ev": 0.26, "unpaired_electrons": 2}, {"uncorrected_energy_over_this_in_hse06_ev": 0.26, "unpaired_electrons": 0}, {"uncorrected_energy_over_this_in_hse06_ev": 0.66, "unpaired_electrons": 2}], "unpaired_electrons_tried_in_either_method": [0, 2], "starts": {"HSE06": 5, "r²SCAN": 28}, "largest_force_ev_per_angstrom": 0.028, "relaxed_positions_of_atoms_that_moved_over_0.15_angstrom": {"Hf4": [8.83, 9.09, 3.66], "Hf7": [8.75, 0.15, 5.6], "Hf16": [2.28, 3.67, 7.53], "La21": [11.97, 11.21, 10.93], "La27": [5.25, 4.44, 9.25], "La31": [7.05, 6.56, 5.65], "La32": [2.82, 1.2, 9.91], "La35": [-0.93, 3.11, 4.7], "La36": [8.88, 9.08, 7.65], "La37": [3.9, 7.42, 7.72], "La40": [11.38, -0.22, 3.19], "O41": [6.98, 1.18, 5.14], "O49": [0.85, 5.11, 7.68], "O50": [10.33, 10.96, 1.15], "O51": [0.72, 0.76, 9.31], "O54": [6.01, 6.54, 8.27], "O55": [8.54, 3.4, 5.27], "O58": [9.62, 8.1, 2.0], "O63": [3.4, 5.25, 8.28], "O64": [3.22, 3.75, 5.73], "O66": [6.86, 5.63, 10.65], "O67": [10.81, 9.43, 4.23], "O72": [10.52, 1.02, 5.16], "O74": [10.96, 5.67, 5.42], "O75": [11.29, 2.83, 0.2], "O76": [8.04, 3.83, 2.51], "O77": [10.1, 10.82, 7.04], "O78": [1.32, 0.78, 0.94], "O79": [7.97, 10.2, 5.44], "O82": [4.52, 6.55, 5.55], "O84": [9.09, 7.77, 5.29], "O89": [6.39, 3.6, 7.33], "O91": [1.78, 11.39, 5.58], "O94": [6.34, 4.89, 4.26], "O96": [2.96, 2.94, 1.88], "O100": [0.71, 1.9, 3.41], "O102": [1.08, 8.16, 6.16], "O106": [1.09, 2.35, 6.49], "O107": [7.14, 7.56, 3.36], "O108": [9.16, 11.29, 3.62], "Cl110": [5.98, 9.1, 6.77]}}]}